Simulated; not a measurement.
{"formula": "TiTa2Rh9", "space_group": "P4/mmm", "property": "optical response and colour of a metal", "method": {"name": "r²SCAN", "program": "dft", "known_error": "In our tests on 21 metals, its reflectance near 633 nm missed the measured one by 4 percentage points in the median, but by 19 to 28 in copper, TiN and AuAl₂, and in an earlier test by 38 in VN."}, "notes": ["The spectrum is that of independent particles, without local fields or spin–orbit coupling. The free electrons' damping isn't calculated, but taken as 0.1 eV. The transitions between bands are smeared by 0.1 eV, and their lifetimes, which would smooth peaks and dips, are left out.", "A reflectance is a flat surface's at normal incidence, and the colour is that of its mirror reflection in daylight. They and ε are means over polarisations. The film is free-standing and has that mean ε, and the sunlight is AM1.5G. The sphere is far smaller than the wavelength, and a value for a range is a mean over photon energy. The dip is the lowest clear local minimum from 390 to 750 nm, and its place is only rough.", "The lowest plasmon is taken as the first energy at which ε₁ rises through zero with an ε₂ under 2, or under 5 if that zero is sharp. The strongest peak of energy loss can lie far higher. Over 8 eV ε₁ often grazes zero, so the plasmon can be many eV wide, and another zero could have counted. Its energy hasn't been tested against measurement."], "structure": {"cell": {"a": 3.852, "c": 11.542}, "sites": [["Ti", "1a", 0, 0, 0], ["Ta", "2g", 0, 0, 0.3307], ["Rh", "1c", 0.5, 0.5, 0], ["Rh", "2e", 0, 0.5, 0.5], ["Rh", "2h", 0.5, 0.5, 0.333], ["Rh", "4i", 0, 0.5, 0.1654]], "relaxed_in": "r²SCAN", "starting_structure": "a calculated one from the Alexandria database"}, "values": {"unscreened_plasma_energy_of_free_electrons_eV": 5.56, "least_unscreened_plasma_energy_over_polarisations_eV": 5.34, "polarisation_of_plasmon_and_onset": "none, as they are those of the mean ε", "lowest_plasmon_eV": 9.83, "interband_onset_eV": null, "reflectance_percent": {"450 nm": 61, "550 nm": 62, "633 nm": 63, "650 nm": 62}, "permittivity_at_633_nm": {"ε1": 16, "ε2": 48}, "dip_in_reflectance": {"wavelength_nm": 730, "reflectance_percent": 56}, "interband_ε2": {"0.5 eV": 20, "0.75 eV": 26, "1 eV": 45, "1.25 eV": 38, "1.5 eV": 34, "2 eV": 48, "3 eV": 42, "5 eV": 8.8}, "colour_CIELAB": {"L*": 83, "a*": 2, "b*": 1, "C*": 2}, "sunlight_absorbed_by_an_opaque_piece_percent": 37, "daylight_through_a_10_nm_film_percent": 10, "width_of_hyperbolic_range_eV": 0.0, "absorption_of_a_small_sphere_in_water_um2_per_um3": {"400 to 700 nm": 6.4, "700 to 1350 nm": 3.4}, "mean_interband_ε2_from_800_to_2500_nm": 34}, "ground_state": {"method": "r²SCAN", "program": "dft", "energy_above_hull_meV_per_atom": 2, "magnetic_order": "none"}, "notes_on_the_results": {"notes": ["The free electrons' plasma energy is 5.56 eV (5.7 across c and 5.3 along c). The mean ε₁ first rises through zero at 0.76 eV, but with an ε₂ of 33 that is too damped to count as a plasmon. The lowest zero that is sharp, or has little loss, is the plasmon at 9.83 eV.", "Up to 8 eV, the mean ε₂ of the transitions between bands has local peaks of 47 at 1.1 eV, 48 at 2.0 eV and 42 at 3.0 eV. It is already over 1 at 0.3 eV, the lowest energy that is looked at, so no onset is given. A clear window, in which it stays under 1 just above the plasmon, is looked for only where the plasmon lies under 5 eV.", "Between 0.5 and 5 eV, a small sphere of it in water absorbs with its most prominent peak at 1.64 eV, where its cross-section for each volume is 4.6 μm² per μm³ and ε is 12 + 30i. By 5 eV that cross-section has risen further, to 43. The sphere's plasmon needs ε₁ near −3.5 and a small ε₂."]}, "run_times": {"this_property": ["r²SCAN single point with independent-particle optics (12 atoms, 384 k-points, 192-point k-mesh for the optics, 211 bands, k·p interpolation between the k-points): 2.9 min on 4 vCPUs (AMD EPYC)."]}}